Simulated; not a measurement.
{"formula": "Li2CeNdO2Te2", "space_group": "P4mm", "property": "magnetic ground state among collinear orders", "method": {"name": "r²SCAN", "program": "our DFT code", "known_error": "On compounds of Ce, Yb and the actinides in our tests, it told rightly whether a magnet has a net moment or is an antiferromagnet in 29 of 41, and gave moments to 30 of 43 that have no magnetic order. Its competing phases and elements may have used any of our builds. Put on one zero, their energies agreed within 0.13 meV per atom in nine of ten, but about one magnetic run in fifty ended in another state."}, "notes": ["The moments are spins alone, and a site's is that within a sphere whose radius is about 0.4 of its atom's shortest bond.", "Nd is calculated as trivalent, with its 4f electrons held in the core, so their moment and levels are left out. Its PAW file is pslibrary's, regenerated with an added f projector that was set by agreement with VASP.", "r²SCAN leaves the 4f electron of trivalent Ce at the Fermi level, which can make an insulator a metal. A partly filled 4f shell has several states in r²SCAN, and a calculation can end in one that is up to 0.1 eV per atom above the lowest.", "With spin–orbit coupling a gap in r²SCAN is usually too narrow, so it needn't be nearer the real one than the gap without.", "The ground state's values with spin–orbit coupling are our DFT code's without it, plus the changes that VASP finds in r²SCAN, since our DFT code can't add it with our PAW files that hold 4f electrons in the core.", "The moment on Ce is the spin alone, without the orbital moment, which opposes the spin and is usually larger."], "caution": "Some of these results are doubtful; see the notes after them.", "structure": {"cell": {"a": 4.18, "c": 9.635}, "sites": [["Li", "2c", 0.5, 0, 0], ["Ce", "1a", 0, 0, 0.3831], ["Nd", "1b", 0.5, 0.5, 0.6171], ["O", "2c", 0.5, 0, 0.5002], ["Te", "1a", 0, 0, 0.8144], ["Te", "1b", 0.5, 0.5, 0.1825]], "relaxed_in": "r²SCAN", "starting_structure": "a calculated one from the Open Quantum Materials Database"}, "values": {"magnetic_order_without_the_4f_moments_of_Nd": "antiferromagnetic", "kind_of_order_is_decided_in_this_method": false, "net_moment_without_the_4f_moments_of_Nd_μB_per_formula_unit": 0.0, "site_moments_without_the_4f_moments_of_Nd_μB": {"Ce": [0.94, -0.94]}, "with_spin_orbit": {"sizes_of_spin_moments_without_the_4f_moments_of_Nd_μB": {"Ce": 0.91}}, "without_it_on_the_same_k_points": {"sizes_of_spin_moments_without_the_4f_moments_of_Nd_μB": {"Ce": 0.91}}, "list_of_orders": [{"order": "the ground state's order (spins opposed in 3/4 of the Ce–Ce pairs at 4.17 Å and none at 9.66 Å)", "energy_meV_per_magnetic_atom": -91}, {"order": "parallel spins", "energy_meV_per_magnetic_atom": 0}, {"order": "spins opposed in none of the Ce–Ce pairs at 4.17 Å and all at 9.66 Å", "energy_meV_per_magnetic_atom": 0.2}, {"order": "spins opposed in half of the Ce–Ce pairs at 4.17 Å and all at 9.66 Å", "energy_meV_per_magnetic_atom": 2.5}, {"order": "spins opposed in all of the Ce–Ce pairs at 4.17 Å and all at 9.66 Å", "energy_meV_per_magnetic_atom": 4.1}]}, "ground_state": {"method": "r²SCAN", "program": "our DFT code", "energy_above_hull_meV_per_atom": 12}, "notes_on_the_results": {"notes": ["The values with spin–orbit coupling rest on a further run, with no atom moved and the spins started along c. All the others leave it out. That run, and the one without it on the same k-points, are VASP's in r²SCAN, since our DFT code can't add it with our PAW files that hold 4f electrons in the core. VASP's hold them there too. A small change in Ce's spin doesn't show that the coupling matters little.", "By their coarse meshes of k-points, the list's energies can be several meV off.", "The magnetic order is undecided, since the states that were compared may fill their orbitals differently. The values are for the one that ends lowest. Spins are opposed in 3/4 of the Ce–Ce pairs at 4.18 Å and in half at 5.91 Å. The spins form (210) layers 1.9 Å apart, two up and two down.", "This is the lowest state found from eight collinear starts. The list's distances and energies, per Ce, are from rougher runs with fewer k-points, on the structure relaxed from parallel spins. With the two compared states relaxed and with the full k-points, this state lies 95 meV per Ce below parallel spins. The list leaves out further states, from +2.6 up.", "In our runs on such 4f spins, the parallel order and the best opposed one mostly lie within a few meV, so a difference this large probably comes from another filling of the 4f orbitals. So the order is in doubt.", "The ground state's band edges weren't searched for again with spin–orbit coupling, so its gap with that may be too wide.", "Beside the open 4f shell of trivalent Ce, the gap in r²SCAN usually opens at the 4f levels, and one of this size was typically a third of HSE06's in our tests."]}}